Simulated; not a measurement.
{"formula": "TaW", "space_group": "Pm-3m", "property": "relaxed structure and formation energy", "method": {"name": "r²SCAN", "program": "dft", "known_error": "On alloys and other crystals with few anions or none in our tests, it missed measured formation enthalpies by 0.05 eV per atom and volumes by 1.5% on average. Its competing phases and elements may have used one too. Put on one zero, their energies agreed within 0.13 meV per atom in nine of ten, but about one magnetic run in fifty ended in another state."}, "notes": ["A learned potential took the relaxation's first steps, and DFT finished it. No distortion of lower symmetry was looked for, except any that an order of spins or orbitals brings, so the crystal may be unstable against one.", "The values with spin–orbit coupling rest on a further run, with no atom moved. All the others leave it out.", "The hull is built from a list of measured and predicted phases of these elements, in the same method. Most of those were relaxed by a learned potential and then loosely by DFT, which in a few left the potential's cell as it was.", "In our tests the cohesive energies of 22 transition metals missed by 0.4 eV per atom on average, and a compound carries its elements' errors in proportion.", "The states at the Fermi level are averaged over about 0.1 eV.", "The formation energy is relative to bcc Ta and bcc W."], "caution": "Some of these results are doubtful; see the notes after them.", "values": {"formation_energy_eV_per_atom": -0.098, "energy_above_hull_meV_per_atom": 9, "cohesive_energy_eV_per_atom": 8.06, "band_gap_eV": 0.0, "states_at_fermi_level_per_eV_per_atom": 0.78, "unenhanced_sommerfeld_coefficient_mJ_per_K2_per_mol_of_atoms": 1.84, "density_g_per_cm3": 18.03, "volume_Å3_per_atom": 16.8, "magnetic_order": "none", "formation_energy_with_spin_orbit_eV_per_atom": -0.096, "band_gap_with_spin_orbit_eV": 0.0, "states_at_fermi_level_with_spin_orbit_per_eV_per_atom": 0.79, "dimensions_of_bonding": 3, "is_polar": false, "nearest_neighbours_Å": {"Ta–W": 2.79}, "neighbours": {"Ta": "8 W at 2.79 Å and 6 Ta at 3.23 Å", "W": "8 Ta at 2.79 Å and 6 W at 3.23 Å"}, "lowest_mixture_of_other_formulas": [{"formula": "Ta4W5", "space_group": "P-3m1", "share_of_atoms": 0.75, "formation_energy_eV_per_atom": -0.113, "structure_is_by_analogy": true}, {"formula": "Ta2W", "space_group": "I4/mmm", "share_of_atoms": 0.25, "formation_energy_eV_per_atom": -0.079, "structure_is_from": "Alexandria"}], "energy_above_that_mixture_meV_per_atom": 6}, "structure": {"cell": {"a": 3.227}, "sites": [["Ta", "1a", 0, 0, 0], ["W", "1b", 0.5, 0.5, 0.5]], "relaxed_in": "r²SCAN", "before_relaxation": {"source": "a calculated one from the Open Quantum Materials Database", "space_group": "Pm-3m", "cell": {"a": 3.24}, "sites": [["Ta", "1a", 0, 0, 0], ["W", "1b", 0.5, 0.5, 0.5]]}}, "notes_on_the_results": {"notes": ["The crystal lies 9 meV per atom above another structure of this formula, one from OQMD in space group Imma. That structure has a formation energy of −0.107 eV per atom and 16.8 Å³ per atom, and is listed with 4 atoms in its primitive cell. On its own mesh of k-points, that structure's gap is zero in r²SCAN.", "No lower state came from starting with parallel or opposed spins."]}, "run_times": {"relaxation_and_ground_state": ["r²SCAN single point, 13 runs: from 3 s (2 atoms, 256 k-points, spin-polarised) to 10 s (2 atoms, 1,458 k-points, spin-polarised, light settings) on 4 vCPUs, summing to 77 s.", "r²SCAN relaxation, 2 runs (2 atoms, 5 steps): 5 s (2,916 k-points) and 8 s (6,912 k-points) on 4 vCPUs (AMD EPYC).", "r²SCAN single point with band energies (2 atoms, 1,372 k-points, bands at 231 k-points): 7 s on 4 vCPUs (Intel Xeon).", "r²SCAN single point with density of states (2 atoms, 4,394 k-points): 7 s on 4 vCPUs (Intel Xeon).", "r²SCAN+SOC single point with density of states (2 atoms, 4,394 k-points): 17 s on 4 vCPUs (Intel Xeon).", "Together these used 8.1 vCPU-minutes."]}}